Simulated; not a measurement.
{"subject": "A step of wet etching: the Si–N bond of Si(OH)₃–NHSiH₃, attacked in water by water, with 1 further water molecule", "context": "The cluster is a free molecule that stands for one site of silicon nitride, with no lattice to hold it. The etchant is met in rinses and every aqueous bath. Clusters and etchants are crossed systematically, so this needn't be a workable etch, and one step's rate isn't a film's etch rate.", "cluster_smiles": "O[Si:1](O)(O)[NH:2][SiH3]", "etchant_smiles": "[OH2:3]", "numbered_atoms": "1 is the centre, 2 leaves it, and 3 or an atom like it attacks. Protons on N, O, S and halogens are free to move, so the names are of the starting forms.", "total_charge": 0, "method": {"search": "A learned potential (OrbMol-v2), with a correction for the solvent that we fitted to DFT, searched at random for the complexes, intermediates and saddles, with protons passing directly or by way of the other molecules. It kept only paths on which the named etchant breaks the named bond, though a water may bind the centre too, and which leave the cluster's other bonds whole. So an attack by another of the molecules, on another bond or on a capping group may be faster. Most of that search ran on a quicker network that we taught to copy the potential, which then refined the lowest. All structures are closed shells, so no path by way of radicals, or of the solid's own electrons and holes, was searched.", "structures_and_vibrations": "B3LYP-D4 in PySCF, in a C-PCM continuum of water with SMD's radii (but at least 2 Å for metals), then converged the lowest candidates, followed each saddle downhill to both its ends by relaxations in short steps, and gave the vibrations, by differences of its forces. Its basis is def2-SVP on H to F, and def2-TZVP on heavier atoms without the main groups' f functions, with diffuse functions on N, chalcogens and halogens. Every structure, vibration and energy here is from DFT or beyond. ", "energies": "Final energies are single points by PySCF, in the def2-TZVPD basis with density fitting, in SMD's continuum of water at 25 °C, with SMD18's radii for Br and I and at least 2 Å for each metal. Elements past Kr have def2's scalar-relativistic core potentials, and there is no other relativity, no spin–orbit coupling and no counterpoise correction. The second continuum is C-PCM, with 1.2 times the van der Waals radii (1.32 Å for H, and at least 2.4 Å for metals) and no surface tensions. The values in a vacuum are on the same structures. There most ions with two or more negative charges don't bind their last electrons, which only the basis holds in. CCSD(T) is a composite estimate of its basis limit in a vacuum, with ωB97M-V's solvation energy added: Hartree–Fock in quadruple zeta, MP2's correlation extrapolated from triple and quadruple zeta (both by PySCF), and Psi4's DLPNO-CCSD(T) less its local MP2 in triple zeta, with its normal cut-offs, but for a tight one on pairs and looser ones on triples. The bases are jun-cc-pV(n+d)Z for H, B to F and Al to Cl, cc-pwCVnZ for the d block, and aug-cc-pwCVnZ less its highest diffuse shell for the heavier p block, with core potentials from Cu on. The d block's outer cores and the heavier p block's d shells are correlated, and other cores are frozen. On 14 small reactions of ours, the local approximation was 0.014 eV (0.6% of their mean size) from canonical CCSD(T) on average, and at most 0.04 eV (3%), and bound every complex a little too weakly.", "charges_and_bond_orders": "Charges, Wiberg's bond orders (both in intrinsic atomic orbitals) and frontier levels are ωB97M-V's in SMD. Atoms are numbered by their lines in that point's own structure, and angles are in degrees.", "free_energies": "A free energy adds to each method's energy the zero-point and thermal terms of a rigid rotor and harmonic oscillator, with Grimme's free-rotor entropy for soft modes, at 1 mol/L. Each state is the lowest arrangement that was found for it, with no symmetry number or entropy of conformers, so values are for one bond. Changes of conformer and of hydrogen bonds, the moves of protons away from an intermediate's centre or within the reactants' and products' complexes, and a metal's uptake of water are all taken to be fast.", "barriers_and_rates": "The barrier is the largest rise in free energy along the path, from the separate reactants, their complex, or any intermediate that is reached before that rise's top. B3LYP-D4, with estimated thermal terms, judges which minima off the path are so reached. But where such a minimum seemed deep enough to raise the barrier, and its way in lay within about 30 kJ/mol of that top, ωB97M-V at 25 °C settles it for all methods. Every method's barrier is along the path that is lowest by ωB97M-V, which needn't be its own lowest. Rates are Eyring's, with no tunnelling or recrossing. The continuum is that of pure water at 25 °C at every temperature, which is a rough stand-in for a hot or concentrated bath, and its own entropy is counted in the energy. Bringing molecules together costs a gas's entropy here, so a barrier from the separate reactants probably grows too fast with temperature, by roughly 15 kJ/mol in 100 K, and these rates give no reliable activation energy."}, "known_errors": "These calculations missed their check against measurements, in every method. On 31 measured rates of molecules in water, ωB97M-V's barriers are 13 kJ/mol (17%) off on average, which is over a hundredfold in rate. It orders 49 of 53 clearly different pairs of molecules' rates rightly, but its differences are about as far off as the measured ones are large. Against 19 etch rates of Si, Ge and their compounds, each taken as one site's barrier, it's 27 kJ/mol (30%) off, and orders only 16 of 21 clear pairs rightly, so it doesn't predict selectivities. Its 22 activation energies are 30 kJ/mol (51%) too low on average. No molecule tested an oxidation, fluoride's attack on Si, or any bond of Si or Ge but Si–O, and nothing tested HfO₂, ZrO₂, a low-k film or any III–V compound but AlN. For Si–N bonds, ωB97M-V's barriers are 38 kJ/mol (40%) too low on average against six etch rates of silicon nitride, and they wrongly make it faster than silica in dilute HF. In our own tests, three new searches in place of the one, with an earlier and less thorough way of following them up, moved 102 barriers by 4 kJ/mol (6%) on average, 13 of them by over 10, and by at most 26. Converging and vibrating the structures again in a triple-zeta basis on every atom moved 21 smaller cases' barriers by 1.2 kJ/mol (1.4%) on average, and by at most 4. The forces leave out the grid's response. Adding it, on a finer grid, moved 34 structures' free energies by 0.3 kJ/mol on average (0.4% of a typical barrier), and by at most 3.", "separate_reactants": {"about": "The zero of every level is the cluster alone at 1 mol/L, and the etchant together with its waters at 27.7 mol/L, which is pure water's 55.3 shared among such clusters, each in the continuum.", "cluster": {"centre": "Si2", "centre's_charge": 1.91, "centre's_neighbours": [{"atoms": "Si2–N5", "group": "NH(Si), which leaves", "length_ang": 1.702, "bond_order": 0.78, "charge": -1.22, "hydrogen_bonds_accepted": 0}, {"atoms": "Si2–O1", "group": "OH", "length_ang": 1.643, "bond_order": 0.74, "charge": -0.91, "hydrogen_bonds_accepted": 0, "angle_from_the_leaving_atom": 114}, {"atoms": "Si2–O3", "group": "OH", "length_ang": 1.643, "bond_order": 0.74, "charge": -0.91, "hydrogen_bonds_accepted": 0, "angle_from_the_leaving_atom": 103}, {"atoms": "Si2–O4", "group": "OH", "length_ang": 1.643, "bond_order": 0.74, "charge": -0.91, "hydrogen_bonds_accepted": 0, "angle_from_the_leaving_atom": 115}], "highest_filled_eV": -9.897, "lowest_empty_eV": 0.642}, "etchant_with_its_waters": {"molecules": "2 H₂O", "highest_filled_eV": -11.431}}, "mechanism": "associative: the centre takes a new group, and the bond breaks afterwards", "lowest_path_found": [{"point": "the reactants' complex", "molecules": "Si₂H₇NO₃ + 2 H₂O", "free_energy_at_25_C_kJ_per_mol": {"ωB97M-V": 13.3, "PBE0-D3(BJ)": 8.9, "r²SCAN-D4": 8.3, "LC-ωPBE-D3(BJ)": 15.3, "CCSD(T)": 15.2, "ωB97M-V in C-PCM": 13.6}, "energy_without_thermal_terms_by_ωB97M-V_kJ_per_mol": -34.7, "centre": "Si2", "centre's_charge": 1.9, "centre's_neighbours": [{"atoms": "Si2–N5", "group": "NH(Si), which leaves", "length_ang": 1.713, "bond_order": 0.76, "charge": -1.22, "hydrogen_bonds_accepted": 0}, {"atoms": "Si2–O1", "group": "OH", "length_ang": 1.645, "bond_order": 0.74, "charge": -0.92, "hydrogen_bonds_accepted": 0, "angle_from_the_leaving_atom": 114}, {"atoms": "Si2–O3", "group": "OH", "length_ang": 1.641, "bond_order": 0.74, "charge": -0.94, "hydrogen_bonds_accepted": 0, "angle_from_the_leaving_atom": 107}, {"atoms": "Si2–O4", "group": "OH", "length_ang": 1.635, "bond_order": 0.76, "charge": -0.94, "hydrogen_bonds_accepted": 0, "angle_from_the_leaving_atom": 112}]}, {"point": "saddle 1", "what": "Between the two ends of its descents, Si2–O7 forms, H11 moves from O8 to O4 and H18 moves from O7 to O8.", "unstable_mode_per_cm": "961i", "that_mode_mostly_changes": ["O8–H11", "O4–H11"], "free_energy_at_25_C_kJ_per_mol": {"ωB97M-V": 98.7, "PBE0-D3(BJ)": 91.6, "r²SCAN-D4": 80.8, "LC-ωPBE-D3(BJ)": 95.8, "CCSD(T)": 109.0, "ωB97M-V in C-PCM": 102.5}, "energy_without_thermal_terms_by_ωB97M-V_kJ_per_mol": 48.0, "centre": "Si2", "centre's_charge": 1.84, "centre's_neighbours": [{"atoms": "Si2–N5", "group": "NH₂(Si), which leaves", "length_ang": 1.947, "bond_order": 0.43, "charge": -0.94, "hydrogen_bonds_accepted": 0}, {"atoms": "Si2–O1", "group": "OH", "length_ang": 1.664, "bond_order": 0.71, "charge": -0.92, "hydrogen_bonds_accepted": 0, "angle_from_the_leaving_atom": 89}, {"atoms": "Si2–O3", "group": "OH", "length_ang": 1.663, "bond_order": 0.71, "charge": -0.92, "hydrogen_bonds_accepted": 0, "angle_from_the_leaving_atom": 89}, {"atoms": "Si2–O4", "group": "OH", "length_ang": 1.61, "bond_order": 0.86, "charge": -1.03, "hydrogen_bonds_accepted": 0, "angle_from_the_leaving_atom": 93}, {"atoms": "Si2–O7", "group": "OH₂", "length_ang": 1.999, "bond_order": 0.36, "charge": -0.73, "hydrogen_bonds_accepted": 0, "angle_from_the_leaving_atom": 177}], "other_changing_bonds": [{"atoms": "O4–H11", "length_ang": 1.199, "bond_order": 0.43}, {"atoms": "O7–H18", "length_ang": 1.053, "bond_order": 0.61}, {"atoms": "O8–H11", "length_ang": 1.227, "bond_order": 0.42}, {"atoms": "O8–H18", "length_ang": 1.472, "bond_order": 0.23}]}, {"point": "intermediate 1", "what": "an adduct", "molecules": "Si₂H₉NO₄ + H₂O", "free_energy_at_25_C_kJ_per_mol": {"ωB97M-V": 25.7, "PBE0-D3(BJ)": 27.6, "r²SCAN-D4": 21.5, "LC-ωPBE-D3(BJ)": 27.4, "CCSD(T)": 29.3, "ωB97M-V in C-PCM": 23.8}, "energy_without_thermal_terms_by_ωB97M-V_kJ_per_mol": -34.8, "centre": "Si2", "centre's_charge": 1.86, "centre's_neighbours": [{"atoms": "Si2–N5", "group": "NH₂(Si), which leaves", "length_ang": 2.027, "bond_order": 0.38, "charge": -0.94, "hydrogen_bonds_accepted": 0}, {"atoms": "Si2–O1", "group": "OH", "length_ang": 1.679, "bond_order": 0.68, "charge": -0.91, "hydrogen_bonds_accepted": 0, "angle_from_the_leaving_atom": 84}, {"atoms": "Si2–O3", "group": "OH", "length_ang": 1.677, "bond_order": 0.7, "charge": -0.93, "hydrogen_bonds_accepted": 0, "angle_from_the_leaving_atom": 85}, {"atoms": "Si2–O4", "group": "OH", "length_ang": 1.667, "bond_order": 0.71, "charge": -0.93, "hydrogen_bonds_accepted": 0, "angle_from_the_leaving_atom": 85}, {"atoms": "Si2–O8", "group": "OH", "length_ang": 1.742, "bond_order": 0.61, "charge": -0.91, "hydrogen_bonds_accepted": 1, "angle_from_the_leaving_atom": 178}]}, {"point": "saddle 2", "what": "Between the two ends of its descents, Si2–N5 breaks.", "unstable_mode_per_cm": "164i", "that_mode_mostly_changes": ["Si2–N5"], "free_energy_at_25_C_kJ_per_mol": {"ωB97M-V": 25.1, "PBE0-D3(BJ)": 31.0, "r²SCAN-D4": 23.0, "LC-ωPBE-D3(BJ)": 31.3, "CCSD(T)": 31.1, "ωB97M-V in C-PCM": 24.0}, "energy_without_thermal_terms_by_ωB97M-V_kJ_per_mol": -26.7, "note": "By ωB97M-V, with the thermal terms, it lies under a neighbouring minimum, and so is no barrier from that side.", "centre": "Si2", "centre's_charge": 1.89, "centre's_neighbours": [{"atoms": "Si2–N5", "group": "NH₂(Si), which leaves", "length_ang": 2.423, "bond_order": 0.2, "charge": -0.97, "hydrogen_bonds_accepted": 0}, {"atoms": "Si2–O1", "group": "OH", "length_ang": 1.641, "bond_order": 0.76, "charge": -0.93, "hydrogen_bonds_accepted": 0, "angle_from_the_leaving_atom": 85}, {"atoms": "Si2–O3", "group": "OH", "length_ang": 1.664, "bond_order": 0.71, "charge": -0.92, "hydrogen_bonds_accepted": 0, "angle_from_the_leaving_atom": 78}, {"atoms": "Si2–O4", "group": "OH", "length_ang": 1.66, "bond_order": 0.7, "charge": -0.91, "hydrogen_bonds_accepted": 0, "angle_from_the_leaving_atom": 78}, {"atoms": "Si2–O8", "group": "OH", "length_ang": 1.688, "bond_order": 0.67, "charge": -0.94, "hydrogen_bonds_accepted": 0, "angle_from_the_leaving_atom": 175}]}, {"point": "the products' complex", "molecules": "SiH₄O₄ + SiH₅N + H₂O", "free_energy_at_25_C_kJ_per_mol": {"ωB97M-V": -14.9, "PBE0-D3(BJ)": -19.4, "r²SCAN-D4": -23.8, "LC-ωPBE-D3(BJ)": -13.6, "CCSD(T)": -12.5, "ωB97M-V in C-PCM": -14.9}, "energy_without_thermal_terms_by_ωB97M-V_kJ_per_mol": -59.2, "centre": "Si2", "centre's_charge": 1.93, "centre's_neighbours": [{"atoms": "Si2–N5", "group": "NH₂(Si), which leaves", "length_ang": 3.772, "bond_order": 0, "charge": -1.0, "hydrogen_bonds_accepted": 1}, {"atoms": "Si2–O1", "group": "OH", "length_ang": 1.645, "bond_order": 0.73, "charge": -0.92, "hydrogen_bonds_accepted": 0}, {"atoms": "Si2–O3", "group": "OH", "length_ang": 1.629, "bond_order": 0.77, "charge": -0.94, "hydrogen_bonds_accepted": 0}, {"atoms": "Si2–O4", "group": "OH", "length_ang": 1.625, "bond_order": 0.78, "charge": -0.95, "hydrogen_bonds_accepted": 0}, {"atoms": "Si2–O7", "group": "OH", "length_ang": 1.645, "bond_order": 0.73, "charge": -0.92, "hydrogen_bonds_accepted": 0}], "imaginary_modes_counted_as_real_per_cm": ["73i"]}], "barrier": {"at_25_C_kJ_per_mol": {"ωB97M-V": 98.7, "PBE0-D3(BJ)": 91.6, "r²SCAN-D4": 80.8, "LC-ωPBE-D3(BJ)": 95.8, "CCSD(T)": 109.0, "ωB97M-V in C-PCM": 102.5}, "range_over_the_methods_kJ_per_mol": 28.2, "that_range_as_percent_of_ωB97M-V's_barrier": 29, "by_ωB97M-V_it_runs": "from the separate reactants to saddle 1", "its_parts_by_ωB97M-V_kJ_per_mol": {"energy_in_a_vacuum": 53.2, "the_continuum": -5.2, "zero_point_energy": 6.2, "thermal_enthalpy": -7.7, "minus_T_times_entropy": 52.2}, "the_same_rise_by_the_structures'_B3LYP-D4_kJ_per_mol": 104.5}, "rates": [{"celsius": 25, "barrier_by_ωB97M-V_kJ_per_mol": 98.7, "log10_of_the_rate_per_second_in_pure_water": {"ωB97M-V": -4.5, "PBE0-D3(BJ)": -3.3, "r²SCAN-D4": -1.4, "LC-ωPBE-D3(BJ)": -4.0, "CCSD(T)": -6.3, "ωB97M-V in C-PCM": -5.2}}, {"celsius": 80, "barrier_by_ωB97M-V_kJ_per_mol": 108.3, "log10_of_the_rate_per_second_in_pure_water": {"ωB97M-V": -3.2, "PBE0-D3(BJ)": -2.1, "r²SCAN-D4": -0.5, "LC-ωPBE-D3(BJ)": -2.7, "CCSD(T)": -4.7, "ωB97M-V in C-PCM": -3.7}}, {"celsius": 160, "barrier_by_ωB97M-V_kJ_per_mol": 122.3, "log10_of_the_rate_per_second_in_pure_water": {"ωB97M-V": -1.8, "PBE0-D3(BJ)": -0.9, "r²SCAN-D4": 0.4, "LC-ωPBE-D3(BJ)": -1.4, "CCSD(T)": -3.0, "ωB97M-V in C-PCM": -2.2}}], "net_reaction": {"about": "That bond's reaction with the neutral reagent, between separate molecules in the continuum with no explicit water, each at 1 mol/L but for water, which is pure. Against eight measured equilibria, ωB97M-V's net reactions are 28 kJ/mol (109%) too favourable for the four in which HF replaces a borate's OH, and 6 (47%) off on average for the rest.", "smiles": "O + O[Si](O)(O)N[SiH3] >> N[SiH3] + O[Si](O)(O)O", "free_energy_at_25_C_kJ_per_mol": {"ωB97M-V": -37.4, "PBE0-D3(BJ)": -35.2, "r²SCAN-D4": -40.4, "LC-ωPBE-D3(BJ)": -33.6, "CCSD(T)": -36.3, "ωB97M-V in C-PCM": -41.5}, "energy_without_thermal_terms_by_ωB97M-V_kJ_per_mol": -22.4}, "other_saddles_or_held_points": {"about": "These are the structures' own B3LYP-D4 energies, with no thermal terms, above the reactants' complex. None is on the paths above.", "list": [{"between": ["the reactants' complex", "an adduct"], "is_a_saddle": true, "energy_kJ_per_mol": 95.1, "changing_bonds_ang": ["Si–O 2.20"]}, {"between": ["the products' complex", "an adduct"], "is_a_saddle": true, "energy_kJ_per_mol": 102.1, "changing_bonds_ang": ["Si–N 2.02", "O–H 1.22", "O–H 1.06", "O–H 1.46", "O–H 1.20"]}, {"between": ["the reactants' complex", "the products' complex"], "is_a_saddle": true, "energy_kJ_per_mol": 109.5, "changing_bonds_ang": ["Si–N 2.05", "Si–O 1.92", "O–H 1.23", "O–H 1.06", "O–H 1.20", "O–H 1.44"]}]}, "starts_in_the_search": 10979, "series": ["Si–NHSiH₃, with NH₂ or OH on the centre, in which what changes is the number of OH groups on the centre", "Si–NHSiH₃, with OH or F on the centre, in which what changes is the number of F groups on the centre", "Si(OH)–NHSiH₃, with OH or NHSiH₃ on the centre, in which what changes is the number of NHSiH₃ groups on the centre", "Si(OH)₃ bound to N, in which what changes is the group that leaves", "Si(OH)₃ bound to SiH₃ through a bridge, in which what changes is the bridge", "Si(OH)₃–NHSiH₃ with each etchant"], "structures_ang": {"the separate cluster": ["O 0.000 -0.064 -2.437", "Si -0.489 0.270 -0.905", "O 0.130 1.678 -0.326", "O -2.114 0.338 -1.137", "N 0.019 -0.865 0.258", "Si 0.918 -0.615 1.723", "H 0.947 -0.204 -2.588", "H -0.049 2.507 -0.793", "H -2.675 0.465 -0.358", "H -0.240 -1.836 0.075", "H 2.266 -0.049 1.460", "H 1.068 -1.937 2.377", "H 0.219 0.311 2.650"], "the reactants' complex": ["O 1.970 -1.749 1.751", "Si 0.786 -0.926 0.959", "O 1.068 0.680 1.148", "O -0.568 -1.444 1.716", "N 0.746 -1.230 -0.726", "Si 1.181 -0.185 -2.039", "O -1.061 2.183 0.275", "O -2.707 0.008 0.882", "H 2.858 -1.743 1.365", "H 0.353 1.299 0.864", "H -1.407 -0.996 1.434", "H 0.437 -2.163 -1.005", "H 2.555 0.356 -1.881", "H 1.109 -0.979 -3.290", "H 0.265 0.981 -2.161", "H -0.962 2.391 -0.669", "H -1.267 3.029 0.703", "H -3.117 -0.337 0.074", "H -2.237 0.826 0.602"], "saddle 1": ["O -1.280 1.278 -0.206", "Si -0.255 0.018 -0.568", "O -0.011 -0.290 -2.184", "O 0.431 -0.867 0.589", "N 1.220 1.287 -0.616", "Si 1.912 1.710 1.002", "O -1.785 -1.268 -0.610", "O -1.126 -2.502 1.438", "H -2.187 1.065 0.051", "H -0.829 -3.402 1.238", "H -0.246 -1.724 1.084", "H 0.924 2.132 -1.121", "H 0.809 1.841 1.970", "H 2.605 3.009 0.837", "H 2.877 0.659 1.367", "H -0.604 -0.954 -2.565", "H -2.702 -0.978 -0.735", "H -1.715 -1.893 0.234", "H 1.960 0.881 -1.204"], "intermediate 1": ["O 1.204 -0.818 -0.784", "Si 0.263 -0.286 0.501", "O 1.029 -0.050 1.974", "O -1.215 0.432 0.220", "N 1.033 1.528 0.028", "Si 1.053 1.976 -1.713", "O -3.117 -1.724 0.694", "O -0.443 -1.831 0.883", "H 1.070 -1.747 -1.020", "H 0.846 -0.743 2.625", "H 0.516 2.222 0.580", "H 1.989 1.556 0.401", "H 0.977 3.453 -1.796", "H 2.329 1.505 -2.285", "H -0.112 1.378 -2.391", "H -1.989 -0.156 0.317", "H -3.420 -2.134 -0.130", "H -2.174 -2.007 0.790", "H 0.160 -2.553 1.106"], "saddle 2": ["O -0.479 1.185 -0.933", "Si -1.021 0.956 0.598", "O -2.283 -0.114 0.778", "O 0.047 1.043 1.866", "N 0.112 -1.180 0.444", "Si 1.868 -1.116 0.534", "O 0.749 -0.721 -2.493", "O -1.780 2.443 0.851", "H -0.059 0.463 -1.453", "H -3.126 0.321 0.974", "H 0.024 1.895 2.328", "H -0.238 -1.624 -0.407", "H 2.372 0.116 -0.111", "H 2.493 -2.287 -0.135", "H 2.247 -1.128 1.965", "H 1.515 -0.333 -2.944", "H 0.171 -1.025 -3.210", "H -2.306 2.783 0.114", "H -0.307 -1.676 1.233"], "the products' complex": ["O -1.008 -0.608 3.089", "Si -0.020 -0.240 1.826", "O -0.234 1.267 1.246", "O -0.372 -1.407 0.751", "N 0.904 -1.311 -1.671", "Si 1.154 0.332 -2.222", "O 1.558 -0.211 2.290", "O -2.377 1.753 -0.319", "H -0.975 -0.039 3.872", "H -1.036 1.444 0.689", "H 0.093 -1.377 -0.141", "H 0.303 -1.880 -2.273", "H -0.177 0.974 -2.325", "H 1.829 0.428 -3.544", "H 1.988 1.019 -1.210", "H 1.907 -0.987 2.752", "H 1.762 -1.844 -1.505", "H -2.152 1.477 -1.223", "H -3.146 1.210 -0.082"]}, "run_times": ["search by a learned potential (OrbMol-v2) plus a model of solvation, 2 runs (13 to 19 atoms): 157 to 1,469 s each on 16 vCPUs (AMD EPYC).", "convergence of saddles, with the descents to their ends, by B3LYP-D4 in C-PCM water, in PySCF, 6 runs (19 atoms): 134 to 613 s each on 8 vCPUs (AMD EPYC, Intel Xeon).", "relaxation of the lowest candidates by B3LYP-D4 in C-PCM water, in PySCF, 4 runs (19 atoms): 88 to 296 s each on 8 vCPUs (AMD EPYC, Intel Xeon).", "vibrations by B3LYP-D4 in C-PCM water, in PySCF, 5 runs (19 atoms): 258 to 414 s each on 16 vCPUs (AMD EPYC, Intel Xeon).", "def2-TZVPD single points in PySCF, in four functionals in SMD water, and in ωB97M-V also in C-PCM and a vacuum, 13 runs (3 to 19 atoms): 18 to 468 s each on 4 vCPUs (AMD EPYC, Intel Xeon).", "relaxation of the lowest candidates by B3LYP-D4 in C-PCM water, in PySCF, 5 runs (3 to 13 atoms): 16 to 172 s each on 4 vCPUs (AMD EPYC).", "vibrations by B3LYP-D4 in C-PCM water, in PySCF, 5 runs (3 to 13 atoms): 7 to 272 s each on 4 vCPUs (AMD EPYC).", "search by a learned potential (OrbMol-v2) plus a model of solvation, 4 runs (3 to 9 atoms): 10 to 208 s each on 4 vCPUs (AMD EPYC)."]}